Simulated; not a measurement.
{"what": "The passage of one HCl molecule from the gas through hexagonal bilayer SiO₂ with no defect.", "series": ["Gases through hexagonal bilayer SiO₂ with no defect (the gas changes)", "HCl through openings in hexagonal bilayer SiO₂ (the opening changes)", "HCl through sheets with no defect (the sheet changes)"], "method": "Plane-wave PAW DFT in VASP 6.6.1, with Gaussian smearing of 0.01 eV, and a correction of the energy for the cell's dipole. Structures, and every value that names no other method, are from r²SCAN+rVV10 on Γ alone, at its own lattice constant. Structures, paths and vibrations are on quicker settings (450 eV, coarser grids and softer datasets), and the values under energies are single points at 500 eV. At each minimum and top the next lower total moment was tried too. So was the next higher, if the free guest and the empty sheet have that much, if moments were opposed, or if the gap for turning a spin was under 1.2 eV. Where a low-lying state had two or more unpaired electrons on separate atoms, one start with those opposed was tried as well. The values of HSE06+D3(BJ), rev-vdW-DF2, RPBE+D3(0) are single points at those structures, from r²SCAN+rVV10's lowest spin state and any of another total within 0.4 eV, and not their own minima or saddles. D3 is added by the library dftd3, with no three-body term. The periodic cell is neutral, with one guest, and the sheet free-standing, with no substrate or field. Spin is collinear, with no spin–orbit coupling. Energies are static, with no zero-point or thermal terms, except where they say so.", "search": "The learned potential PET-MAD-S 1.6 proposed the structures. It relaxed the gas from 36 random places and turns within the sheet, each at a fixed height and within 2.8 Å of the cell's middle, and from ten above it. From 5 of the lowest of those in which the gas and the sheet stayed whole, it pulled the gas out to both sides, which gave 5 whole ways through. r²SCAN+rVV10 followed the lowest from end to end, by our own optimiser: each image was relaxed across the path, with a spring to its proposed place, and the saddles of any highest humps were then converged with no spring. A saddle's order was tested only in the gas's own vibrations. Minima were relaxed in r²SCAN+rVV10 with every atom free and the cell fixed. No way was tried on which the gas comes out in pieces or changes atoms with the sheet, and reactions weren't searched for, so a lower route or minimum may exist.", "lab_check": "This kind missed four of its five marks against measurements, in r²SCAN+rVV10, one of them only for want of two rates. The barriers out of bilayer silica's cage for Ar, Kr and Xe are 1% under, 11% over and 22% over those that we infer from release temperatures on Ru (Zhong et al., Adv. Funct. Mater. 29, 1806583), so their rise from Ar to Xe is 57% too steep. Ten wells on graphene are 19% deeper in all than values scaled from graphite's, and neon's twice as deep. Three wells' heights are within 4%. Of twelve measured limits on rates through perfect sheets, ten are met, and for two we have no rate. We found no measured barrier for a known vacancy, boundary or hole, so those are unchecked.", "known_errors": "The search can miss a lower path or minimum. Eight random cases were searched again, harder and from another seed: seven gave the same within 2 meV, and one a top 16% higher. In cells 1.8 times as large, three cases on graphene and h-BN had tops and wells within 7%. The other functionals are at the main one's lattice constant, so part of their spread is strain. In graphene and h-BN, RPBE gains about 0.8 eV for each Å by which the sheet's bonds lengthen in all, which can be most of a low barrier, and rev-vdW-DF2 a third of that. On the chalcogenides that turns the relaxations' noise into up to 0.01 eV, or all of helium's well. ", "definitions": "Energies count from the free, relaxed gas and the empty sheet, unless they say otherwise. The path runs from above the sheet to below it. A height is that of the gas's centre of mass over the sheet's middle plane, as that lies about the opening. A well is a minimum in which the gas is whole, and none of its atoms lies within 1.2 times their covalent radii's sum of one of the sheet's. A minimum that fails that test counts as bonded, but for a noble gas's. The energy that is simply called the well's is that of the lowest before the path's first hump, or where the faces are alike, of any deeper one after its last, whose mirror image would come first. One within the opening is any between the first and last humps, and can lie outside the sheet. The contacts are the shortest, and the tightest for the atoms' covalent radii, and needn't be whole shells. An element's widening is the mean move, away from the gas and within the sheet's plane, of its atom that is nearest to the gas and any up to 0.3 Å further. A tilt is the angle of the line from its Cl to its H from the upward normal.", "empty_sheet": {"cell": "Si28O56", "lattice_constant_A": 5.261, "faces_are_alike": true, "widest_straight_channel_radius_to_the_nuclei_A": 2.61, "cell_moment_muB": 0, "gap_between_the_cells_levels_at_Γ_eV": {"r²SCAN+rVV10": 6.09, "HSE06+D3(BJ)": 7.34}}, "free_gas": {"bonds_A": ["Cl–H 1.276"], "moment_muB": 0}, "energies": {"top_over_the_free_gas_eV": {"r²SCAN+rVV10": 1.36, "HSE06+D3(BJ)": 1.44, "rev-vdW-DF2": 1.4, "RPBE+D3(0)": 1.7}, "well_over_the_free_gas_eV": {"r²SCAN+rVV10": -0.184, "HSE06+D3(BJ)": -0.192, "rev-vdW-DF2": -0.181, "RPBE+D3(0)": -0.205}, "well_within_the_opening_over_the_free_gas_eV": {"r²SCAN+rVV10": -0.043, "HSE06+D3(BJ)": 0.104, "rev-vdW-DF2": 0.082, "RPBE+D3(0)": 0.18}, "top_over_the_well_eV": {"r²SCAN+rVV10": 1.54, "HSE06+D3(BJ)": 1.63, "rev-vdW-DF2": 1.58, "RPBE+D3(0)": 1.91}, "top_over_the_well_within_the_opening_eV": {"r²SCAN+rVV10": 1.4, "HSE06+D3(BJ)": 1.33, "rev-vdW-DF2": 1.32, "RPBE+D3(0)": 1.52}}, "agreement": {"top_over_the_free_gas": "The 4 functionals span 0.34 eV (25% of r²SCAN+rVV10's value), and agree on the sign.", "well_over_the_free_gas": "The 4 functionals span 0.024 eV (13% of r²SCAN+rVV10's value), and agree on the sign."}, "the_gas's_vibrations_per_cm": {"about": "Harmonic, with the sheet held still, and negative where imaginary. Those under about 100 are within the noise.", "free": [2961], "at_the_top": [165, 259, 334, 458, 2863], "along_the_path": -139}, "what_zero_point_energy_would_add_to_the_top_eV": 0.069, "rates": {"about": "Passages a second through one opening, from the gas at 1 bar, by harmonic transition-state theory with no tunnelling: the prefactor times exp(−top/kT). The prefactor has the ideal gas's free energy, and its vibrations and zero-point energy, free and at the top, with the sheet held still and soft or imaginary modes taken as at least 50 cm⁻¹. It counts one saddle, however many alike there are, and assumes that the opening is empty, so it's rough, by a factor of ten or more. A method whose rate would exceed that at which the gas arrives at the channel is left out.", "at_25_C": {"the_gas's_entropy_J_per_mol_K": 187, "log10_of_arrivals_per_s": 8.7, "log10_of_the_prefactor_per_s": 3.9, "log10_of_the_rate_per_s": {"r²SCAN+rVV10": -19.0, "HSE06+D3(BJ)": -20.4, "rev-vdW-DF2": -19.7, "RPBE+D3(0)": -24.8}, "spread_in_decades": 5.7}, "at_400_C": {"the_gas's_entropy_J_per_mol_K": 211, "log10_of_arrivals_per_s": 8.6, "log10_of_the_prefactor_per_s": 4.5, "log10_of_the_rate_per_s": {"r²SCAN+rVV10": -5.6, "HSE06+D3(BJ)": -6.2, "rev-vdW-DF2": -5.9, "RPBE+D3(0)": -8.2}, "spread_in_decades": 2.5}}, "well_before_the_top": {"height_A": 4.63, "tilt_degrees": 133, "own_bonds_A": ["Cl–H 1.281"], "closest_contacts_A": ["H to O 2.19"], "bader_charge_e": -0.01, "largest_move_of_a_sheet_atom_A": 0.08, "cell_moment_muB": 0, "gap_between_the_cells_levels_at_Γ_eV": {"r²SCAN+rVV10": 5.77, "HSE06+D3(BJ)": 6.83}}, "well_within_the_opening": {"height_A": 0.03, "tilt_degrees": 0, "own_bonds_A": ["Cl–H 1.287"], "closest_contacts_A": ["H to O 2.74", "H to O 2.75", "H to O 2.75", "H to O 2.75", "H to O 2.76", "H to O 2.76", "Cl to Si 3.45", "Cl to Si 3.45", "Cl to Si 3.45", "Cl to Si 3.45", "Cl to Si 3.45", "Cl to Si 3.45"], "bader_charge_e": 0.01, "widening_A": {"O": -0.01, "Si": 0.02}, "largest_move_of_a_sheet_atom_A": 0.1, "cell_moment_muB": 0, "gap_between_the_cells_levels_at_Γ_eV": {"r²SCAN+rVV10": 6.11, "HSE06+D3(BJ)": 7.34}}, "top_of_the_path": {"height_A": -2.07, "tilt_degrees": 128, "own_bonds_A": ["Cl–H 1.279"], "closest_contacts_A": ["Cl to Si 3.05", "Cl to Si 3.05", "H to O 1.91", "Cl to Si 3.09", "Cl to Si 3.09", "Cl to O 2.67"], "bader_charge_e": -0.01, "widening_A": {"Si": 0.04, "O": 0.07}, "largest_move_of_a_sheet_atom_A": 0.15, "cell_moment_muB": 0, "gap_between_the_cells_levels_at_Γ_eV": {"r²SCAN+rVV10": 5.8, "HSE06+D3(BJ)": 6.89}, "energy_of_deforming_the_sheet_alone_eV": 0.33}, "path": {"about": "In r²SCAN+rVV10 on the quicker settings, with the smearing's entropy. Here energies count from the first image, in which the gas is already near the sheet, at about -0.07 eV from the free gas. The images include the saddles that were climbed. The others are only roughly relaxed, on springs, and can lie a few per cent over those. Of two humps that mirror each other only one was climbed. ", "images_height_A": [5.9, 5.3, 4.67, 4.05, 3.36, 2.7, 2.04, 1.41, 0.79, 0.16, -0.11, 0.0, 0.16, -0.16, -0.8, -1.42, -2.07, -2.71, -3.36, -4.04, -4.67, -5.29, -5.9], "images_eV": [0.0, -0.06, -0.11, -0.03, 0.37, 1.04, 1.43, 0.92, 0.3, 0.04, 0.14, 0.06, 0.14, 0.04, 0.3, 0.93, 1.43, 1.04, 0.36, -0.02, -0.11, -0.06, 0.0], "images_tilt_degrees": [132, 134, 130, 117, 91, 79, 61, 27, 14, 4, 52, 90, 134, 174, 167, 152, 128, 100, 89, 59, 43, 41, 41], "saddles": [{"height_A": -2.07, "eV": 1.43}]}, "structures": {"about": "Cartesian positions in Å, from r²SCAN+rVV10, of the guest and then of 24 of the sheet's atoms about its way.", "cell": [[13.154, 4.557, 0.0], [-10.523, 9.113, 0.0], [0.0, 0.0, 18.0]], "empty": ["Si 0.00 3.04 1.61", "O 0.00 3.04 0.00", "Si 0.00 3.04 -1.61", "O 1.33 2.30 2.15", "O 1.30 2.26 -2.15", "O 2.61 0.00 2.15", "O 2.65 0.00 -2.15", "O -1.30 2.26 2.15", "O -1.33 2.30 -2.15", "Si -2.63 -1.52 1.61", "O -2.63 -1.52 0.00", "Si -2.63 -1.52 -1.61", "Si 0.00 -3.04 1.61", "O 0.00 -3.04 0.00", "Si 0.00 -3.04 -1.61", "O -1.30 -2.26 2.15", "O -1.33 -2.30 -2.15", "Si -2.63 1.52 1.61", "O -2.63 1.52 0.00", "Si -2.63 1.52 -1.61", "O -2.65 0.00 2.15", "O -2.61 0.00 -2.15", "O 1.33 -2.30 2.15", "O 1.30 -2.26 -2.15"], "well_before_the_top": ["Cl 0.12 0.00 4.65", "H 1.06 0.00 3.77", "Si 0.00 3.04 1.61", "O 0.01 3.04 0.00", "Si 0.00 3.04 -1.61", "O 1.35 2.33 2.14", "O 1.29 2.24 -2.15", "O 2.53 0.00 2.16", "O 2.68 0.00 -2.16", "O -1.29 2.23 2.14", "O -1.34 2.32 -2.14", "Si -2.63 -1.52 1.62", "O -2.63 -1.52 0.00", "Si -2.63 -1.52 -1.61", "Si 0.00 -3.04 1.61", "O 0.01 -3.04 0.00", "Si 0.00 -3.04 -1.61", "O -1.28 -2.22 2.14", "O -1.34 -2.32 -2.14", "Si -2.63 1.52 1.62", "O -2.63 1.52 0.00", "Si -2.63 1.52 -1.61", "O -2.70 0.00 2.15", "O -2.58 0.00 -2.15", "O 1.35 -2.33 2.14", "O 1.29 -2.24 -2.15"], "well_within_the_opening": ["Cl 0.00 0.00 0.00", "H 0.00 0.01 1.28", "Si 0.00 3.06 1.60", "O 0.00 3.14 0.00", "Si 0.00 3.06 -1.61", "O 1.31 2.27 2.12", "O 1.32 2.29 -2.12", "O 2.62 0.00 2.12", "O 2.63 0.00 -2.12", "O -1.31 2.27 2.12", "O -1.32 2.27 -2.12", "Si -2.65 -1.53 1.60", "O -2.72 -1.57 0.00", "Si -2.64 -1.53 -1.61", "Si 0.00 -3.06 1.60", "O 0.00 -3.14 0.00", "Si 0.00 -3.06 -1.61", "O -1.31 -2.27 2.12", "O -1.31 -2.28 -2.12", "Si -2.65 1.53 1.60", "O -2.72 1.57 0.00", "Si -2.65 1.53 -1.61", "O -2.63 0.00 2.12", "O -2.64 0.00 -2.12", "O 1.31 -2.27 2.12", "O 1.32 -2.28 -2.12"], "top_of_the_path": ["Cl -0.07 0.00 -2.06", "H 0.94 0.01 -2.84", "Si 0.00 3.03 1.60", "O 0.00 3.03 -0.01", "Si -0.02 3.06 -1.63", "O 1.29 2.23 2.14", "O 1.36 2.37 -2.15", "O 2.69 0.01 2.15", "O 2.73 0.02 -2.16", "O -1.35 2.32 2.14", "O -1.42 2.42 -2.15", "Si -2.63 -1.52 1.60", "O -2.63 -1.54 -0.01", "Si -2.66 -1.55 -1.62", "Si 0.01 -3.03 1.60", "O 0.02 -3.03 -0.01", "Si 0.01 -3.06 -1.62", "O -1.33 -2.32 2.14", "O -1.39 -2.42 -2.15", "Si -2.63 1.52 1.60", "O -2.64 1.52 -0.01", "Si -2.68 1.53 -1.62", "O -2.58 0.00 2.13", "O -2.74 -0.01 -2.13", "O 1.30 -2.23 2.14", "O 1.39 -2.36 -2.15"]}, "run_times": ["r²SCAN+rVV10 relaxations of the perfect sheet's unit in VASP, at eight lattice constants (12 atoms): 2,775 s on 8 vCPUs (AMD EPYC).", "r²SCAN+rVV10 relaxation in VASP, with any trials of other spin states, 5 runs (84 to 86 atoms): 562 to 1,599 s each on 16 vCPUs (AMD EPYC).", "r²SCAN+rVV10 relaxation in VASP, with any trials of other spin states (2 atoms): 515 s on 8 vCPUs (AMD EPYC).", "a search for resting places and paths, by the learned potential PET-MAD-S 1.6 (86 atoms): 1,405 s on 8 vCPUs (AMD EPYC).", "r²SCAN+rVV10 relaxation of one image across its path, in VASP, 23 runs (86 atoms): 194 to 657 s each on 16 vCPUs (AMD EPYC, Intel Xeon).", "r²SCAN+rVV10 search for a saddle in VASP, with the guest's vibrations and any trials of other spin states there (86 atoms): 2,321 s on 16 vCPUs (AMD EPYC).", "single points in VASP, with any trials of other spin states, by r²SCAN+rVV10, rev-vdW-DF2, RPBE+D3(0), 4 runs (84 to 86 atoms): 644 to 1,140 s each on 16 vCPUs (AMD EPYC).", "single points in VASP, with any trials of other spin states, by r²SCAN+rVV10, HSE06+D3(BJ), 4 runs (84 to 86 atoms): 429 to 575 s each on 32 vCPUs (AMD EPYC, Intel Xeon).", "single points in VASP, with any trials of other spin states, by r²SCAN+rVV10 (84 atoms): 305 s on 16 vCPUs (AMD EPYC).", "the guest's vibrations by finite differences, in r²SCAN+rVV10, in VASP (2 atoms): 434 s on 8 vCPUs (AMD EPYC).", "single points in VASP, with any trials of other spin states, by r²SCAN+rVV10, rev-vdW-DF2, RPBE+D3(0) (2 atoms): 213 s on 8 vCPUs (AMD EPYC).", "single points in VASP, with any trials of other spin states, by r²SCAN+rVV10, HSE06+D3(BJ) (2 atoms): 156 s on 8 vCPUs (AMD EPYC).", "single points in VASP, with any trials of other spin states, by r²SCAN+rVV10 (2 atoms): 54 s on 8 vCPUs (AMD EPYC)."]}